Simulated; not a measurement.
{"formula": "CuPSe3", "space_group": "C2/m", "property": "electric field gradients and quadrupole couplings", "method": {"name": "r²SCAN+rVV10", "program": "dft", "known_error": "In our tests on 74 crystals, none a known magnet or with a U, 83 quadrupole couplings lay typically 10% from the measured ones, but small ones can be far off, and in four salts with nearly degenerate d orbitals Fe's Mössbauer splittings were mostly 1.6 to 3 times too large."}, "notes": ["The gradients are for atoms at rest. Vzz is the tensor's principal value of largest size. A coupling is the size of eQVzz/h, for the isotope's tabulated quadrupole moment Q (Stone, IAEA, INDC(NDS)-0833, 2021). A site's number counts its element's sites in the structure's order.", "The gradients are those of the magnetic state, whose order, uneven filling of the orbitals or slight distortion can give a site a gradient or an asymmetry that the structure's symmetry forbids. Where it makes a site's atoms differ, the largest is given. An NQR line leaves out the hyperfine field of that order, which would split it.", "The remaining notes are on the crystal's structure and ground state.", "r²SCAN+rVV10 can choose the wrong magnetic order, or give one to a crystal that really has none."], "caution": "The crystal's structure or ground state is in some doubt; see the notes after the results.", "values": {"sites": {"Cu": {"Vzz_1e21_V_per_m2": -6.22, "asymmetry": 0.07, "Vzz_axis": "at 86° to its shortest bond (to Se)", "isotope": "63Cu", "quadrupole_coupling_size_MHz": 33.1, "highest_NQR_line_MHz": 16.6}, "P": {"Vzz_1e21_V_per_m2": 1.42, "asymmetry": 0.26}, "Se1": {"Vzz_1e21_V_per_m2": 36.4, "asymmetry": 0.42}, "Se2": {"Vzz_1e21_V_per_m2": 41.5, "asymmetry": 0.56}}}, "structure": {"cell": {"a": 6.427, "b": 10.425, "c": 7.234, "beta": 112.26}, "sites": [["Cu", "4g", 0, 0.1757, 0], ["P", "4i", 0.4508, 0, 0.8359], ["Se", "4i", 0.2293, 0, 0.2186], ["Se", "8j", 0.2422, 0.3245, 0.258]], "relaxed_in": "r²SCAN+rVV10", "starting_structure": "a calculated one from the Alexandria database"}, "ground_state": {"method": "r²SCAN+rVV10", "program": "dft", "energy_above_hull_meV_per_atom": 0, "magnetic_order": "antiferromagnetic"}, "notes_on_the_results": {"notes": ["By Löwdin's projections, Cu's d orbitals hold 9.64 electrons, and dxy + dx²−y² − (dxz + dyz)/2 − dz² is −0.27, with z along the axis of Vzz. These counts move charge from anions to cations, so they compare only between sites with like neighbours, and to about 0.03 electron. A positive imbalance makes Vzz more positive, but uneven p orbitals, which aren't counted, often outweigh it.", "The remaining notes are on the crystal's structure and ground state.", "Only some starts reach its moments, and DFT often gives such a metal moments that the real one lacks, so this one's may not be real.", "In r²SCAN+rVV10, a gap as narrow as this crystal's is often half the real one, or less."]}, "run_times": {"this_property": ["r²SCAN+rVV10 single point with electric field gradients, 2 runs (20 atoms, spin-polarised): 84 s (216 k-points) and 1.9 min (432 k-points) on 16 vCPUs (AMD EPYC).", "r²SCAN+rVV10 single point (20 atoms, 256 k-points, spin-polarised): 2.3 min on 16 vCPUs (AMD EPYC).", "Together these used 89 vCPU-minutes."]}}